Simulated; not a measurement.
{"formula": "NdTaO4", "space_group": "P2_1/c", "property": "relaxed structure and formation energy", "method": {"name": "r²SCAN", "program": "our DFT code", "known_error": "On compounds of trivalent lanthanides with 4f in the core in our tests, it missed measured volumes by 1.5% and five formation enthalpies by 0.1 eV per atom on average. Its competing phases and elements may have used any of our builds. Put on one zero, their energies agreed within 0.13 meV per atom in nine of ten, but about one magnetic run in fifty ended in another state."}, "notes": ["A learned potential took the relaxation's first steps, and DFT finished it. No distortion of lower symmetry was looked for, except any that an order of spins or orbitals brings, so the crystal may be unstable against one.", "The values with spin–orbit coupling rest on a further run, with no atom moved. All the others leave it out. In our tests on six compounds, our DFT code and VASP differed by 0.01 eV per atom on average in the coupling's effect on the formation energy.", "The hull is built from a list of measured and predicted phases of these elements, in the same method. Most of those were relaxed by a learned potential and then loosely by DFT, which in a few left the potential's cell as it was.", "A label such as O1 counts that element's sites, in the structure's order.", "The formation energy is relative to double hcp Nd, bcc Ta and O₂ molecules.", "A real form can lie above another if it is made at high pressure or temperature. DFT can also misrank two forms, as r²SCAN puts rutile above anatase, and hcp Co above bcc.", "Nd is calculated as trivalent, with its 4f electrons held in the core, so their moment and levels are left out. Its PAW file is pslibrary's, regenerated with an added f projector that was set by agreement with VASP.", "Holding 4f in the core leaves false steps in formation energy from one lanthanide to the next. In our tests against measurement, and relative to La₂O₃, the sesquioxides in plain r²SCAN are bound too weakly by 0.4 eV for each Pr, 0.25 for Nd and 0.1 for Sm, and too strongly by up to 0.1 for Tb to Er and 0.2 for Tm. Gd's and Lu's, with 4f in the valence, are 0.15 and 0.2 too weak on that scale. The steps are smaller in alloys. The energy above the hull mostly cancels these steps. A frozen 4f shell overstates the lanthanides' contraction. In our r²SCAN tests against measured cells, insulators' volumes were typically 2% too large with Pr or Nd and 1 to 2% too small with Dy to Tm, against 0.5% too large with Y, La or Lu.", "The gap in r²SCAN is usually too narrow, but the 4f levels that are left out, above all Pr's and Tb's, can really lie inside a wide gap, and make the real one narrower still.", "Its values with spin–orbit coupling are our DFT code's without it, plus the changes that VASP finds in r²SCAN, since our DFT code can't add it with our PAW files that hold 4f electrons in the core."], "values": {"formation_energy_eV_per_atom": -3.481, "energy_above_hull_meV_per_atom": 17, "band_gap_eV": 4.14, "gap_is_direct": false, "least_direct_gap_eV": 4.27, "density_g_per_cm3": 8.13, "volume_Å3_per_atom": 13.25, "magnetic_order_without_4f_moments": "none", "formation_energy_with_spin_orbit_eV_per_atom": -3.462, "band_gap_with_spin_orbit_eV": 4.08, "least_direct_gap_with_spin_orbit_eV": 4.17, "dimensions_of_bonding": 3, "is_polar": false, "nearest_neighbours_Å": {"Ta–O": 1.91, "Nd–O": 2.32}, "neighbours": {"Nd": "8 O at 2.32 to 2.83 Å [1 more O at 3.54 Å]", "Ta": "6 O at 1.91 to 2.06 Å [TaO₆ octahedron, angles 78 to 100°]", "O1": "1 Ta at 2.03 Å and 3 Nd (1 at 2.32, 1 at 2.36 and 1 at 2.52 Å)", "O2": "1 Ta at 1.91 Å and 3 Nd (1 at 2.36, 1 at 2.46 and 1 at 2.83 Å)", "O3": "2 Ta at 1.98 and 2.04 Å (148° apart) and 1 Nd at 2.46 Å", "O4": "2 Ta at 1.96 and 2.06 Å (136° apart) and 1 Nd at 2.66 Å"}, "shortest_distances_of_other_pairs_Å": {"Nd–Ta": 3.5, "Ta–Ta": 3.73, "Nd–Nd": 3.87}, "lowest_mixture_of_other_formulas": [{"formula": "NdTa3O9", "space_group": "P2_1/m", "share_of_atoms": 0.542, "formation_energy_eV_per_atom": -3.298, "structure_is_from": "the Materials Project"}, {"formula": "Nd3TaO7", "space_group": "Pnma", "share_of_atoms": 0.458, "formation_energy_eV_per_atom": -3.588}], "energy_above_that_mixture_meV_per_atom": -50}, "measured": ["Measured on NdTaO4 (C2/c): volume 13.12 Å³/atom (diffraction)."], "structure": {"cell": {"a": 7.615, "b": 5.489, "c": 7.721, "beta": 99.99}, "sites": [["Nd", "4e", 0.152, 0.223, 0.3987], ["Ta", "4e", 0.3346, 0.7316, 0.1932], ["O", "4e", 0.1166, 0.5145, 0.1698], ["O", "4e", 0.1691, 0.5092, 0.6298], ["O", "4e", 0.3333, 0.6502, 0.9438], ["O", "4e", 0.4412, 0.0914, 0.7984]], "relaxed_in": "r²SCAN", "before_relaxation": {"source": "a calculated one from the Materials Project", "space_group": "P2_1/c", "cell": {"a": 7.616, "b": 5.488, "c": 7.719, "beta": 99.9}, "sites": [["Nd", "4e", 0.151, 0.2232, 0.3986], ["Ta", "4e", 0.3348, 0.7313, 0.1936], ["O", "4e", 0.1164, 0.5137, 0.1696], ["O", "4e", 0.1684, 0.5093, 0.6295], ["O", "4e", 0.3334, 0.6488, 0.9436], ["O", "4e", 0.4408, 0.0916, 0.7994]]}}, "notes_on_the_results": {"notes": ["Through its 8 O, Nd shares edges with 6 Nd and 4 Ta, and corners with 2 Ta. Through its 6 O, Ta shares edges with 4 Nd, and corners with 2 Nd and 4 Ta (Ta–O–Ta 136 to 148°).", "The crystal lies 17 meV per atom above another structure of this formula, one from the Materials Project in space group P2/c. That structure has a formation energy of −3.498 eV per atom and 13.3 Å³ per atom, and is listed with 12 atoms in its primitive cell. On its own mesh of k-points, that structure's gap is 4.5 eV in r²SCAN. The Materials Project or the COD lists a sample in that space group.", "The relaxed crystal is itself among the listed phases, one from the Materials Project, and the Materials Project or the COD lists a sample in its space group.", "No moments survive from a start with parallel spins.", "The band gap is indirect, from a point near k = (0.24, 0, −0.32) to a point near k = (0.5, 0.43, 0). The least direct gap lies at Γ. Here k is in the reciprocal axes of the conventional cell.", "In VASP's r²SCAN, the gap with spin–orbit coupling is 4.07 eV, against 4.13 eV without it."]}, "run_times": {"relaxation_and_ground_state": ["The learned potential PET-OMat, first guess at the structure, which DFT may not use (24 atoms): 10 s on 4 vCPUs (Intel Xeon).", "Our DFT code, r²SCAN single point, 2 runs (24 atoms): 14 s (32 k-points, spin-polarised) and 19 s (120 k-points) on 4 vCPUs (Intel Xeon 6975P-C).", "Our DFT code, r²SCAN relaxation (24 atoms, 32 k-points, 6 steps): 23 s on 4 vCPUs (Intel Xeon Platinum 8375C).", "Our DFT code, r²SCAN single point with band energies, 3 runs (24 atoms, 32 k-points): from 10 s (bands at 38 k-points) to 15 s (bands at 93 k-points) on 16 vCPUs (AMD EPYC), summing to 38 s."]}}